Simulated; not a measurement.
{"formula": "Ga2S3", "space_group": "Cc", "property": "the optical frequencies, with the atoms that move in each", "method": {"name": "lattice dynamics at Γ, starting from the crystal as relaxed in revPBE", "program": "our DFT code", "run_in": "revPBE", "as_run": ["Our DFT code calculated the vibrations at Γ by perturbation theory in revPBE, for the relaxed crystal."], "in_general": "The harmonic frequencies at the zone centre of the primitive cell are calculated in the ground state's own method and magnetic order, for a metal or an insulator. They leave out the longitudinal shift, anharmonicity and the rest of the zone, so they can't show that a crystal is stable. Against 15 or more crystals' measurements, r²SCAN's and HSE06's highest frequency was typically 2 or 3% off, more if soft. Our DFT code gives the force constants, or VASP the forces on displaced atoms, from which our own scripts take them. The scripts impose the crystal's symmetry and the acoustic sum rule, and find the modes."}, "notes": ["Our DFT code calculated the vibrations at Γ by perturbation theory in revPBE, for the relaxed crystal."], "values": {"lowest_optical_vibration_at_Γ_in_cm⁻¹": 71, "highest_vibration_at_Γ_without_the_longitudinal_shift_in_cm⁻¹": 379}, "structure": {"cell": {"a": 11.663, "b": 6.658, "c": 7.194, "beta": 121.12}, "sites": [["Ga", "4a", 0, 0.0628, 0], ["Ga", "4a", 0.1598, 0.4016, 0.4888], ["S", "4a", 0.0361, 0.4066, 0.1063], ["S", "4a", 0.1963, 0.0963, 0.6382], ["S", "4a", 0.3635, 0.4221, 0.1183]], "relaxed_in": "revPBE", "starting_structure": "a measured one from the Crystallography Open Database"}, "notes_on_the_results": {"notes": ["Optical vibrations at Γ in cm⁻¹, each with the element that has the largest share of its kinetic energy: 71 (53% Ga), 77 (63% Ga), 82 (66% S), 92 (63% Ga), 103 (58% S), 106 (79% Ga), 133 (50% S), 133 (51% Ga), 135 (69% Ga), 148 (57% Ga), 158 (51% Ga), 200 (84% S), 240 (64% Ga), 251 (52% Ga), 259 (50% Ga), 280 (73% S), 294 (81% S), 298 (83% S), 298 (84% S), 300 (82% S), 316 (97% S), 322 (88% S), 323 (95% S), 357 (67% S), 358 (62% S), 379 (79% S), 379 (80% S). In a polar crystal these are the transverse frequencies.", "Each element's frequency in cm⁻¹, if one of its atoms moved in every primitive cell, all in step, with the other atoms held, as a root mean square over sites and directions: Ga 193 and S 260. The root mean square of all the frequencies at Γ, with the three acoustic ones as zero, is 235 cm⁻¹."]}, "run_times": {"this_calculation": ["Our DFT code, revPBE DFPT Γ-point phonons with their ground state (10 atoms, 4×4×4 k-mesh): 14 s on 16 vCPUs (AMD EPYC)."]}}